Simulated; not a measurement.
{"formula": "AuInS", "space_group": "P2_1/c", "property": "relaxed structure and formation energy", "method": {"name": "r²SCAN", "program": "dft", "known_error": "On compounds other than oxides and halides in our tests, it missed measured formation enthalpies by 0.06 eV per atom and volumes by 1.6% on average. Its competing phases and elements may have used one too. Put on one zero, their energies agreed within 0.13 meV per atom in nine of ten, but about one magnetic run in fifty ended in another state."}, "notes": ["A learned potential took the relaxation's first steps, and DFT finished it. No distortion of lower symmetry was looked for, except any that an order of spins or orbitals brings, so the crystal may be unstable against one.", "The values with spin–orbit coupling rest on a further run, with no atom moved. All the others leave it out.", "The hull is built from a list of measured and predicted phases of these elements, in the same method. Most of those were relaxed by a learned potential and then loosely by DFT, which in a few left the potential's cell as it was.", "In our tests the cohesive energies of 22 transition metals missed by 0.4 eV per atom on average, and a compound carries its elements' errors in proportion.", "The formation energy is relative to fcc Au, tetragonal In and orthorhombic S₈.", "Our list of phases has no other structure of this formula, so none was compared.", "The gap in r²SCAN is typically 20 to 30% too narrow, by our tests."], "values": {"formation_energy_eV_per_atom": -0.447, "energy_above_hull_meV_per_atom": 42, "cohesive_energy_eV_per_atom": 3.37, "band_gap_eV": 1.13, "gap_is_direct": false, "least_direct_gap_eV": 1.23, "density_g_per_cm3": 8.22, "volume_Å3_per_atom": 23.16, "magnetic_order": "none", "formation_energy_with_spin_orbit_eV_per_atom": -0.448, "band_gap_with_spin_orbit_eV": 1.14, "least_direct_gap_with_spin_orbit_eV": 1.27, "dimensions_of_bonding": 3, "is_polar": false, "nearest_neighbours_Å": {"Au–S": 2.48, "In–S": 2.56}, "neighbours": {"Au": "2 S at 2.48 and 2.50 Å and 2 In at 2.64 Å", "In": "2 S at 2.56 and 2.61 Å and 2 Au at 2.64 Å [2 more S at 3.60 to 3.69 Å]", "S": "2 Au at 2.48 and 2.50 Å and 2 In at 2.56 and 2.61 Å"}, "shortest_distances_of_other_pairs_Å": {"In–In": 3.58, "Au–Au": 3.6}, "lowest_mixture_of_other_formulas": [{"formula": "In2S3", "space_group": "I4_1/amd", "share_of_atoms": 0.556, "formation_energy_eV_per_atom": -0.767, "structure_is_from": "the Materials Project"}, {"formula": "Au10In3", "space_group": "P6_3/m", "share_of_atoms": 0.413, "formation_energy_eV_per_atom": -0.131, "structure_is_from": "the Materials Project"}, {"formula": "AuIn", "space_group": "Cmcm", "share_of_atoms": 0.032, "formation_energy_eV_per_atom": -0.28, "structure_is_from": "our own calculations"}], "energy_above_that_mixture_meV_per_atom": 42}, "structure": {"cell": {"a": 6.608, "b": 6.419, "c": 7.206, "beta": 114.58}, "sites": [["Au", "4e", 0.2342, 0.2417, 0.2561], ["In", "4e", 0.3674, 0.6139, 0.1963], ["S", "4e", 0.1397, 0.6263, 0.8017]], "relaxed_in": "r²SCAN", "before_relaxation": {"source": "a calculated one from the Alexandria database", "space_group": "P2_1/c", "cell": {"a": 6.658, "b": 6.454, "c": 7.354, "beta": 113.93}, "sites": [["Au", "4e", 0.2312, 0.2388, 0.2553], ["In", "4e", 0.3672, 0.6128, 0.1949], ["S", "4e", 0.1425, 0.6288, 0.8073]]}}, "notes_on_the_results": {"notes": ["The relaxed crystal is itself among the listed phases, one from Alexandria.", "No moments survive from a start with parallel spins.", "The band gap is indirect, from a point near k = (0.27, 0, −0.57) to a point near k = (0.5, 0.31, 0). The least direct gap lies at a point near k = (0.5, 0.33, −0.03). Here k is in the reciprocal axes of the conventional cell."]}, "run_times": {"relaxation_and_ground_state": ["The learned potential PET-MAD, first guess at the structure, which DFT may not use (12 atoms): 13 s on 4 vCPUs (Intel Xeon).", "r²SCAN single point, 3 runs (12 atoms): from 9 s (3×3×3 k-mesh) to 18 s (150 k-points) on 4 vCPUs (AMD EPYC), summing to 42 s.", "r²SCAN relaxation (12 atoms, 36 k-points, 7 steps): 17 s on 4 vCPUs (AMD EPYC).", "r²SCAN single point with band energies, 3 runs (12 atoms, 36 k-points): from 8 s (bands at 71 k-points) to 10 s (bands at 89 k-points) on 16 vCPUs (AMD EPYC), summing to 27 s.", "r²SCAN single point with band energies (12 atoms, 36 k-points, bands at 24 k-points): 12 s on 4 vCPUs (AMD EPYC).", "r²SCAN+SOC single point with band energies (12 atoms, 3×3×3 k-mesh, bands at 16 k-points): 15 s on 16 vCPUs (AMD EPYC).", "Together these used 17 vCPU-minutes."]}}